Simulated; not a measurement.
{"formula": "Ni4In3Ga2", "space_group": "C2/m", "property": "plasma frequency and Fermi velocity", "method": {"name": "r²SCAN", "program": "The DFT code and BoltzTraP2 26.3.1", "known_error": "In our tests on 28 metals, its plasma frequencies missed the measured ones by 13% in the median and were mostly too high, most of all in the magnets Fe and FeSn, at 1.7 and 2.6 times the measured."}, "notes": ["BoltzTraP2 interpolated the bands from 2993 irreducible k-points. The sums over the Fermi surface are at 300 K, without spin–orbit coupling. The plasma frequency is Drude's, unscreened. All electrons are taken to have one mean free path λ, which isn't calculated. Correlations that make electrons heavier are left out."], "structure": {"cell": {"a": 9.102, "b": 3.785, "c": 8.288, "beta": 97.64}, "sites": [["Ni", "4i", 0.0954, 0, 0.6205], ["Ni", "4i", 0.2847, 0, 0.9097], ["In", "2a", 0, 0, 0], ["In", "4i", 0.378, 0, 0.6141], ["Ga", "4i", 0.3319, 0, 0.2096]], "relaxed_in": "r²SCAN", "starting_structure": "a calculated one from the Alexandria database"}, "values": {"plasma_frequency_eV": 4.44, "rms_fermi_velocity_1e5_m_per_s": 5.53, "resistivity_times_mean_free_path_1e-16_ohm_m2": 14.8, "lowest_plasma_frequency_eV": 3.67, "highest_plasma_frequency_eV": 5.46, "resistivity_times_mean_free_path_along_best_axis_1e-16_ohm_m2": 11.0, "resistivity_times_mean_free_path_along_worst_axis_1e-16_ohm_m2": 18.9}, "ground_state": {"method": "r²SCAN", "program": "dft", "energy_above_hull_meV_per_atom": 107, "magnetic_order": "none"}, "notes_on_the_results": {"notes": ["The plasma frequency is 5.46 eV along b, 3.99 at 18° from [10−1] and 3.67 at 12° from [101], with a root mean square of 4.44. On their own k-mesh, these sums have 0.39 states per eV and atom at the Fermi level.", "The resistivity times λ is 11.0 × 10⁻¹⁶ Ω m² along b, 17.1 at 8° from [10−1] and 18.9 at 2° from [101], with a harmonic mean of 14.8."]}, "run_times": {"this_property": ["r²SCAN single point with band energies, 8 runs (9 atoms, 384 k-points): from 11 s (bands at 163 k-points) to 28 s (bands at 1,497 k-points) on 16 vCPUs, summing to 2.6 min.", "BoltzTraP2, band interpolation and Boltzmann transport, 4 runs (9 atoms, 6 bands): from 6 s (163 irreducible k-points) to 52 s (2,993 irreducible k-points) on 4 vCPUs (AMD EPYC), summing to 74 s.", "Together these used 46 vCPU-minutes."]}}